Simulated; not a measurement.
{"formula": "CaZnCo2F8", "space_group": "Cmmm", "property": "relaxed structure and formation energy", "method": {"name": "r²SCAN+U (U = 2.3 eV on Co)", "program": "dft", "known_error": "On oxides and halides with a U in our tests, it missed measured formation enthalpies by 0.03 eV per atom and volumes by 1% on average. Its competing phases and elements may have used any of our builds. Put on one zero, their energies agreed within 0.13 meV per atom in nine of ten, but about one magnetic run in fifty ended in another state."}, "notes": ["A learned potential took the relaxation's first steps, and DFT finished it. No distortion of lower symmetry was looked for, except any that an order of spins or orbitals brings, so the crystal may be unstable against one.", "The hull is built from a list of measured and predicted phases of these elements, in the same method. Most of those were relaxed by a learned potential and then loosely by DFT, which in a few left the potential's cell as it was.", "The energies of the metals with a U, and of O₂, F₂ and Cl₂, each have a shift that is fitted to measured formation enthalpies.", "In our tests on fluorides of Cr and Co, the method favoured the metal's higher valence by about 0.2 eV per metal atom, which bears on the energy above the hull.", "A label such as F1 counts that element's sites, in the structure's order.", "The formation energy is relative to fcc Ca, hcp Zn, Co's fitted energy and F₂'s fitted energy.", "Our list of phases has no other structure of this formula, so none was compared.", "Its gap is called direct or indirect in the zone of the magnetic cell, which is twice as large as the crystal's primitive cell and folds its bands.", "In our tests on five chlorides and bromides, the gap in r²SCAN with a U was up to 1.5 eV too narrow. We have tested no fluoride, whose gap may be several eV too narrow.", "r²SCAN+U can choose the wrong magnetic order, or give one to a crystal that really has none."], "caution": "Some of these results are doubtful; see the notes after them.", "values": {"formation_energy_eV_per_atom": -2.861, "energy_above_hull_meV_per_atom": 37, "band_gap_eV": 3.99, "gap_is_direct": false, "least_direct_gap_eV": 4.01, "density_g_per_cm3": 4.12, "volume_Å3_per_atom": 12.61, "magnetic_order": "antiferromagnetic", "kind_of_order_is_decided_in_this_method": true, "net_moment_μB_per_formula_unit": 0.0, "dimensions_of_bonding": 3, "is_polar": false, "nearest_neighbours_Å": {"Co–F": 2.01, "Zn–F": 2.03, "Ca–F": 2.2}, "neighbours": {"Ca": "6 F (2 at 2.20 and 4 at 2.23 Å) [CaF₆ octahedron, angles 76 to 104°]", "Zn": "6 F (4 at 2.03 and 2 at 2.08 Å) [ZnF₆ octahedron, angles 85 to 95°]", "Co": "6 F (2 at 2.01, 2 at 2.07 and 2 at 2.09 Å) [CoF₆ octahedron, angles 72 to 103°]", "F1": "2 Co at 2.09 Å and 1 Ca at 2.20 Å", "F2": "2 Co at 2.07 Å and 1 Zn at 2.08 Å", "F3": "1 Co at 2.01 Å, 1 Zn at 2.03 Å and 1 Ca at 2.23 Å"}, "shortest_distances_of_other_pairs_Å": {"Co–Co": 3.15, "Ca–Zn": 3.26, "Zn–Co": 3.73, "Ca–Co": 3.78}, "lowest_mixture_of_other_formulas": [{"formula": "CoF2", "space_group": "P4_2/mnm", "share_of_atoms": 0.5, "formation_energy_eV_per_atom": -2.363, "structure_is_from": "the Materials Project"}, {"formula": "CaF2", "space_group": "Fm-3m", "share_of_atoms": 0.25, "formation_energy_eV_per_atom": -4.259, "structure_is_from": "the Materials Project"}, {"formula": "ZnF2", "space_group": "P4_2/mnm", "share_of_atoms": 0.25, "formation_energy_eV_per_atom": -2.605, "structure_is_from": "the Materials Project"}], "energy_above_that_mixture_meV_per_atom": 37}, "structure": {"cell": {"a": 6.764, "b": 6.857, "c": 6.523}, "sites": [["Ca", "2a", 0, 0, 0], ["Zn", "2d", 0, 0, 0.5], ["Co", "4l", 0, 0.5, 0.2588], ["F", "4i", 0, 0.3212, 0], ["F", "4j", 0, 0.3027, 0.5], ["F", "8o", 0.2025, 0, 0.2707]], "relaxed_in": "r²SCAN+U (U = 2.3 eV on Co)", "before_relaxation": {"source": "a calculated one from the Alexandria database", "space_group": "Cmmm", "cell": {"a": 6.86, "b": 6.962, "c": 6.591}, "sites": [["Ca", "2a", 0, 0, 0], ["Zn", "2d", 0, 0, 0.5], ["Co", "4l", 0, 0.5, 0.2581], ["F", "4i", 0, 0.3211, 0], ["F", "4j", 0, 0.3045, 0.5], ["F", "8o", 0.2033, 0, 0.2689]]}}, "notes_on_the_results": {"notes": ["Through its 6 F, Ca shares edges with 2 Zn, and corners with 8 Co. Through its 6 F, Zn shares edges with 2 Ca, and corners with 8 Co. Through its 6 F, Co shares edges with 2 Co, and corners with 4 Ca and 4 Zn.", "Occupations of the d shells' natural orbitals, out of 1 for each spin, with U = 2.3 eV on Co: Co, majority 1.00 × 5 and minority 1.00 × 2, 0.09, 0.08, 0.03.", "The electrons with a U may settle in several states, and this is the lowest that a search found in this cell."]}, "run_times": {"relaxation_and_ground_state": ["The learned potential PET-OMat, first guess at the structure, which DFT may not use (12 atoms): 10 s on 4 vCPUs (AMD EPYC).", "r²SCAN+U single point, 21 runs: from 7 s (12 atoms, 72 k-points, light settings) to 38 s (12 atoms, 256 k-points, spin-polarised) on 4 vCPUs (AMD EPYC), summing to 6.5 min.", "r²SCAN+U single point (24 atoms, 128 k-points, spin-polarised): 23 s on 16 vCPUs (AMD EPYC).", "r²SCAN+U search for the lowest filling of the orbitals, 2 runs (spin-polarised, light settings): 10 s (24 atoms, 12 k-points) and 39 s (12 atoms, 3×3×3 k-mesh) on 4 vCPUs (AMD EPYC).", "r²SCAN+U relaxation (12 atoms, 72 k-points, spin-polarised, 6 steps): 10 s on 16 vCPUs (AMD EPYC).", "r²SCAN+U single point with band energies, 2 runs (24 atoms, 128 k-points, spin-polarised): 23 s (bands at 20 k-points) and 38 s (bands at 93 k-points) on 16 vCPUs (AMD EPYC).", "Together these used 55 vCPU-minutes."]}}